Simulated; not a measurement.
{"formula": "Rh6Ir2Pt", "space_group": "C2/m", "property": "electric field gradients and quadrupole couplings", "method": {"name": "r²SCAN", "program": "dft", "known_error": "These runs use's own PAW data, which differ from the ground state's."}, "notes": ["The gradients are for atoms at rest. Vzz is the tensor's principal value of largest size. A coupling is the size of eQVzz/h, for the isotope's tabulated quadrupole moment Q (Stone, IAEA, INDC(NDS)-0833, 2021). A site's number counts its element's sites in the structure's order.", "Spin–orbit coupling is left out, which can move the gradients at and beside Ir and Pt. In our tests it moved some heavy elements' by next to nothing, and Bi's in Bi₂Se₃ by over half.", "We haven't compared a gradient at Pt with measurement, so the known error doesn't cover it."], "caution": "Some of these results are doubtful; see the notes after them.", "values": {"sites": {"Rh1": {"Vzz_1e21_V_per_m2": 0.44, "asymmetry": 0.23}, "Rh2": {"Vzz_1e21_V_per_m2": -0.53, "asymmetry": 0.56}, "Rh3": {"Vzz_1e21_V_per_m2": 0.53, "asymmetry": 0.5}, "Ir": {"Vzz_1e21_V_per_m2": -0.69, "asymmetry": 0.64, "Vzz_axis": "along its bonds to Ir and Rh", "isotope": "191Ir", "quadrupole_coupling_size_MHz": 13.6, "highest_NQR_line_MHz": 7.27}, "Pt": {"Vzz_1e21_V_per_m2": -0.92, "asymmetry": 0.97}}}, "structure": {"cell": {"a": 8.548, "b": 3.824, "c": 8.114, "beta": 108.36}, "sites": [["Rh", "4i", 0.0018, 0, 0.3366], ["Rh", "4i", 0.3295, 0, 0.7744], ["Rh", "4i", 0.3338, 0, 0.1134], ["Ir", "4i", 0.3332, 0, 0.4446], ["Pt", "2a", 0, 0, 0]], "relaxed_in": "r²SCAN", "starting_structure": "a calculated one from the Alexandria database"}, "ground_state": {"method": "r²SCAN", "program": "dft", "energy_above_hull_meV_per_atom": 3, "magnetic_order": "none"}, "notes_on_the_results": {"notes": ["At Ir, a coarser mesh of k-points changes the gradient by 7%.", "By Löwdin's projections in the DFT code, Ir's d orbitals hold 7.80 electrons, and dxy + dx²−y² − (dxz + dyz)/2 − dz² is +0.01, with z along the axis of Vzz. These counts move charge from anions to cations, so they compare only between sites with like neighbours, and to about 0.03 electron. A positive imbalance makes Vzz more positive, but uneven p orbitals, which aren't counted, often outweigh it.", "The gradient at Pt is what is left of large parts that cancel.", "The gradient at Ir is less sure than the known error says.", "At Rh1, Rh2, Rh3 and Pt, a coarser mesh of k-points may change the gradient by up to a quarter, or by 0.04 × 10²¹ V/m² where it is small.", "Where the asymmetry is near 1, Vzz's sign and axis say little."]}, "run_times": {"this_property": ["r²SCAN single point with electric field gradients (9 atoms, 3,456 k-points): 60 s on 16 vCPUs (Intel Xeon).", "r²SCAN single point with electric field gradients on a coarser k-mesh as a check (9 atoms, 1,600 k-points): 3.4 min on 4 vCPUs (Intel Xeon).", "r²SCAN single point (9 atoms, 768 k-points): 20 s on 16 vCPUs (AMD EPYC).", "Together these used 35 vCPU-minutes."]}}